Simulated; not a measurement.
{"what": "The least recoil energy that knocks Hf off a surface, as in sputtering and in the ion step of plasma atomic layer etching", "surface": "bare monoclinic HfO₂(-111), then modified (O replaced by 2 Cl: 4 in the cell, or 3.1 per nm²)", "kick": "It's given to the Hf atom, along the outward normal.", "series": "Other records change the material, its ending, the modifier, its coverage, the kicked atoms or the angle.", "method": "Born–Oppenheimer molecular dynamics in plane-wave PAW DFT, with r²SCAN in VASP, a cutoff of 400 eV and no dipole correction. It has Γ alone, Gaussian smearing of 0.08 eV, whose free energy it follows, and the PAW files Cl, Hf_pv and O.", "search": "The kicked atoms are given one common velocity, and the rest start still, at 0 K. Velocity Verlet moves them on VASP's forces, with no thermostat and a time step that keeps each move under about 0.1 Å. As bonds stretch, the electrons are solved again from spin-polarised starts, and a lower state is taken. A trial near the threshold then goes back to about where that state became the lower. The energy that it still gains is added to the outward motion of the kicked atoms and their ligands. A trial ends once the leading atom has turned back, or has come clear, with whatever it carries, by 2.5 Å more than the covalent radii's sum and at least 4 Å, or by 0.8 Å less once it's over the whole slab and pulled by under 0.2 eV/Å. One that does neither in 1.6 ps or 700 steps, or that nears the slab's next image, counts as not leaving. One that is clear counts as leaving if it has energy to spare. That is its kinetic energy along the normal, less the binding that remains and the numerical drift of the total energy, of which a hot molecule, or one with atoms that weren't kicked, is charged only its rise's share. The binding comes from the slab and the fragment calculated apart, each neutral and as it stands. Kicks are tried until one that takes it off and one that doesn't lie within 6%. That assumes that a stronger kick never does less, which can fail where the atom runs into others or can take them with it. Where that seemed likely, a weaker kick was tried too.", "limits": "This is one site and one direction, and counts only the first flight. What leaves is taken to be neutral, and the electrons stay in their lowest state that was found. Their total spin is free to change, which a real flight may be too quick for, and would then cost more. There are no vibrations, which would spread the threshold, and no spin–orbit coupling, which would lower it for a heavy open-shell atom. It isn't the ion energy at which sputtering begins, since an ion passes on only part of its energy, and that has to be turned outwards.", "check_against_measurements": "Three thresholds in r²SCAN were checked against electron-beam damage. A threshold's largest part is the energy to free an atom, which was checked by 24 elements' cohesive energies, without zero-point or spin–orbit terms. In r²SCAN those are a mean of 0.36 eV (6%) off, and the differences between elements 0.51 eV (25%), of which 94% have the right sign. The three thresholds meet the marks that were set beforehand, and those differences miss theirs, of 20%. Neither check has a surface of this sort, so it's unchecked.", "slab": "Hf₃₆Cl₈O₆₈, over 131 Å². The slab was cut from the bulk crystal, with 3 trilayers, of which the lowest is held. Its back is bare and relaxed. The modified layer is the lowest, in r²SCAN+rVV10 in our DFT code, of those that learned potentials proposed after 9,087 trial structures. A plasma leaves a layer that is less ordered, and often thicker. Its lattice is r²SCAN+rVV10's, from our DFT code. Its free atoms were relaxed in r²SCAN in VASP, to a largest force of 0.04 eV/Å.", "threshold_in_r²SCAN": {"eV": 21.6, "between_eV": [20.77, 21.91], "found": "where the spare energy vanishes, by interpolation", "the_Hf_leaves_just_above_it_as": "HfCl₂O"}, "the_kicked_atoms": {"about": "In r²SCAN, before the kick. Bonds are judged by distance, up to 1.25 times the covalent radii's sum, but none is counted between a compound's cations, and only one for an H on a non-metal. Bader's charges scatter by about 0.1 e between like atoms.", "kicked_mass_Da": 178.5, "depth_of_the_Hf_under_the_highest_atom_Å": 2.33, "bonds_to_the_rest_Å": {"Hf–O": [1.97, 1.98, 2.03, 2.14], "Hf–Cl": [2.52, 2.75]}, "in_the_way": "Going straight, a kicked Hf would pass 2.45 Å from Cl 105. They're 2.75 Å apart at rest, and their covalent radii sum to 2.77. So it probably has to squeeze past, and the threshold may not be a measure of its bonds alone.", "Bader_charges_e": {"the_kicked_Hf": 2.54, "mean_of_the_atoms_that_hold_it": {"Cl": -0.68, "O": -1.29}}, "the_slab's_gap_on_these_k_points_eV": 3.95}, "frozen_removal_energy": {"about": "The energy to take the kicked atoms far away with every atom frozen, theirs and the slab's, as single points on the r²SCAN structure. The slab and the free atoms are each neutral, and each the lowest that a few starting spins led to. The other methods start from r²SCAN's electronic states, and only rVV10 has long-range dispersion. Nothing relaxes, so it's more than a desorption energy.", "eV": {"r²SCAN": 23.28, "r²SCAN+rVV10": 23.62, "PBEsol": 23.25, "RPBE": 20.85, "HSE06": 23.5}, "the_methods": "agree that it costs energy", "spread_eV": 2.77, "spread_%_of_r²SCAN's": 11.9, "moments_in_r²SCAN_μB": {"free Hf": 2, "the slab that is left": 3.98}}, "trials_in_r²SCAN": [{"kick_eV": 19.69, "outcome": "the Hf turned back", "after_fs": 314, "steps_calculated": 120, "highest_rise_Å": 3.71, "drift_of_the_total_energy_%_of_the_kick": 3.0}, {"kick_eV": 20.77, "outcome": "HfCl₂O comes clear, but would fall back", "after_fs": 815, "steps_calculated": 310, "highest_rise_Å": 6.16, "binding_that_remains_eV": 0.04, "spare_eV": -0.26, "drift_of_the_total_energy_%_of_the_kick": 7.2}, {"kick_eV": 21.91, "outcome": "HfCl₂O leaves", "after_fs": 432, "steps_calculated": 186, "highest_rise_Å": 5.62, "binding_that_remains_eV": 0.2, "spare_eV": 0.09, "drift_of_the_total_energy_%_of_the_kick": 3.8}, {"kick_eV": 23.12, "outcome": "HfCl₂O leaves", "after_fs": 365, "steps_calculated": 174, "highest_rise_Å": 5.53, "binding_that_remains_eV": 0.13, "spare_eV": 0.12, "drift_of_the_total_energy_%_of_the_kick": 3.3}, {"kick_eV": 24.39, "outcome": "HfCl₂O leaves", "after_fs": 342, "steps_calculated": 171, "highest_rise_Å": 5.85, "kinetic_energy_along_the_normal_eV": 1.11, "binding_that_remains_eV": 0.13, "spare_eV": 0.71, "drift_of_the_total_energy_%_of_the_kick": 2.9}, {"kick_eV": 32.89, "outcome": "HfCl₂O leaves", "after_fs": 176, "steps_calculated": 121, "highest_rise_Å": 6.31, "kinetic_energy_along_the_normal_eV": 9.94, "binding_that_remains_eV": 0.16, "spare_eV": 9.52, "drift_of_the_total_energy_%_of_the_kick": 1.4}], "the_slowest_flight_that_left": {"about": "In r²SCAN, after the kick of 21.91 eV. The rise, the kinetic energy and the pull are along the normal, for the centre of mass of the kicked atoms with any ligands that hung on them, less any that have broken away. Their moment is that within the PAW spheres, which hold only part of it.", "columns": ["fs", "rise_Å", "kinetic_energy_eV", "the_cell's_potential_energy_eV", "pull_back_eV_per_Å", "moment_μB"], "rows": [[10.52, 0.5, 19.88, 1.92, 7.04, 0.0], [22.73, 1.04, 15.65, 4.86, 7.72, 0.0], [36.5, 1.57, 12.04, 6.67, 6.22, 0.0], [49.27, 2.0, 9.34, 8.1, 6.33, 0.0], [67.8, 2.53, 6.07, 10.11, 5.83, 0.0], [89.2, 3.01, 3.24, 13.42, 5.96, 0.0], [123.71, 3.5, 1.11, 12.69, 4.74, 0.0], [193.58, 4.0, 0.36, 14.41, -3.04, 0.0], [243.68, 4.52, 1.62, 13.6, -1.41, 0.0], [284.27, 5.0, 0.85, 14.57, 3.89, 0.0], [380.06, 5.5, 0.15, 13.76, 2.86, 0.0]], "hardest_pull_eV_per_Å": 8.22, "at_a_rise_of_Å": 0.77, "as_HfCl₂O_comes_clear": {"angle_from_the_normal_deg": 57, "kinetic_energy_of_its_sideways_motion_eV": 1.34, "kinetic_energy_of_its_rotation_and_vibration_eV": 2.31, "kinetic_energy_of_the_slab_eV": 4.62, "largest_move_of_an_atom_of_the_slab_Å": 1.92}}, "least_energy_of_a_particle_that_could_give_the_kick": {"about": "By the kinematics of one elastic head-on collision, from the r²SCAN threshold. They hold only for one direct hit from behind the atom, as by an electron that has crossed a thin foil, and aren't thresholds for a plasma's ions.", "an_ion_eV": {"He": 252.0, "Ne": 59.2, "Ar": 36.2, "Kr": 24.8, "Xe": 22.1}, "an_electron_keV": 923.0}, "tests_of_the_method": {"The frozen removal energy in r²SCAN on a shifted 2×2 mesh": {"eV": 23.3, "difference_eV": 0.02, "difference_%": 0.1}}, "structure": {"about": "In Å, with atoms counted from 0.", "cell": [[11.87, 0.0, 0.0], [-4.945, 11.033, 0.0], [0.0, 0.0, 24.1]], "symbols": ["O", "O", "O", "O", "O", "O", "O", "O", "O", "Hf", "Hf", "Hf", "O", "O", "O", "Hf", "Hf", "Hf", "Hf", "Hf", "Hf", "O", "O", "O", "Hf", "Hf", "Hf", "O", "O", "O", "O", "O", "O", "O", "O", "O", "O", "O", "O", "O", "O", "O", "O", "O", "O", "Hf", "Hf", "Hf", "O", "O", "O", "Hf", "Hf", "Hf", "Hf", "Hf", "Hf", "O", "O", "O", "Hf", "Hf", "Hf", "O", "O", "O", "O", "O", "O", "O", "O", "O", "O", "O", "O", "O", "O", "O", "O", "O", "O", "Hf", "Hf", "Hf", "O", "O", "O", "Hf", "Hf", "Hf", "Hf", "Hf", "Hf", "O", "O", "O", "Hf", "Hf", "Hf", "O", "O", "O", "O", "O", "Cl", "Cl", "Cl", "Cl", "Cl", "Cl", "Cl", "Cl"], "positions": [[-3.286, 10.529, 2.0], [2.319, 6.852, 2.0], [7.924, 3.174, 2.0], [4.985, 4.093, 2.448], [10.59, 0.416, 2.448], [-0.62, 7.771, 2.448], [4.385, 0.5, 2.553], [5.045, 7.855, 2.553], [-1.22, 4.177, 2.553], [-1.768, 9.662, 2.904], [3.837, 5.984, 2.904], [9.442, 2.306, 2.904], [2.559, 4.306, 2.949], [8.164, 0.628, 2.949], [-3.046, 7.983, 2.949], [3.79, 2.556, 3.16], [4.451, 9.911, 3.16], [-1.815, 6.234, 3.16], [0.645, 3.773, 3.445], [6.25, 0.095, 3.445], [6.91, 7.45, 3.445], [1.771, 1.988, 3.136], [2.431, 9.343, 3.136], [8.036, 5.665, 3.136], [0.579, 0.316, 3.425], [1.239, 7.671, 3.425], [6.844, 3.994, 3.425], [5.826, 2.098, 3.943], [6.486, 9.454, 3.943], [0.221, 5.776, 3.943], [0.09, 9.564, 4.154], [5.695, 5.886, 4.154], [-0.571, 2.208, 4.154], [-2.697, 10.416, 4.492], [2.908, 6.738, 4.492], [8.513, 3.06, 4.492], [3.715, 2.9, 5.107], [4.403, 10.246, 5.12], [-1.877, 6.568, 5.132], [1.013, 3.85, 5.498], [6.633, 0.153, 5.495], [7.315, 7.515, 5.513], [0.232, 0.27, 5.726], [0.902, 7.648, 5.74], [6.502, 3.964, 5.724], [5.47, 2.037, 6.032], [6.175, 9.356, 6.015], [-0.14, 5.727, 6.066], [4.217, 0.427, 6.227], [4.889, 7.776, 6.184], [-1.38, 4.086, 6.268], [0.372, 9.617, 6.297], [5.978, 5.934, 6.299], [-0.283, 2.255, 6.274], [-2.684, 10.867, 6.451], [2.935, 7.198, 6.451], [8.536, 3.474, 6.482], [-1.563, 9.049, 6.54], [4.048, 5.378, 6.54], [9.673, 1.656, 6.542], [2.76, 3.812, 6.718], [8.384, 0.109, 6.724], [-2.787, 7.456, 6.789], [1.747, 1.841, 7.041], [2.472, 9.203, 7.064], [8.068, 5.471, 7.071], [1.643, 5.626, 7.256], [7.239, 1.919, 7.197], [-3.966, 9.294, 7.283], [4.428, 2.923, 7.538], [5.163, 10.181, 7.579], [-1.126, 6.55, 7.627], [0.467, 10.016, 8.332], [6.051, 6.466, 8.345], [-0.256, 2.668, 8.379], [-2.402, 10.989, 8.564], [3.261, 7.265, 8.567], [8.886, 3.4, 8.672], [2.371, 3.683, 8.819], [8.162, 0.13, 8.844], [-3.234, 7.351, 8.885], [1.516, 1.718, 9.166], [2.133, 9.047, 9.157], [7.761, 5.389, 9.127], [0.177, 0.173, 9.427], [0.897, 7.502, 9.376], [6.45, 3.846, 9.084], [2.056, 5.708, 9.409], [7.378, 2.011, 9.394], [-3.57, 9.364, 9.425], [4.488, 3.243, 9.521], [5.218, 10.461, 9.51], [-1.094, 6.976, 9.754], [5.556, 1.337, 9.265], [6.366, 8.786, 9.835], [0.132, 5.134, 9.725], [-0.717, 10.884, 9.794], [4.913, 7.169, 9.865], [-1.191, 3.677, 9.807], [-1.525, 8.948, 9.709], [4.097, 5.196, 9.831], [3.291, 1.716, 10.21], [3.945, 9.039, 10.171], [-2.359, 5.297, 10.158], [0.529, 2.71, 11.383], [4.503, 12.586, 11.036], [1.123, 10.078, 11.321], [6.693, 6.185, 11.362], [-0.889, 7.085, 12.139], [2.773, 6.763, 11.638], [-2.88, 10.403, 11.638], [1.359, 13.731, 11.657]], "held_atoms": [0, 1, 2, 3, 4, 5, 6, 7, 8, 9, 10, 11, 12, 13, 14, 15, 16, 17, 18, 19, 20, 21, 22, 23, 24, 25, 26, 27, 28, 29, 30, 31, 32, 33, 34, 35], "kicked_atoms": [98], "direction_of_the_kick": [0, 0, 1], "moves_of_over_0.2_Å_by_the_end_of_the_trial_at_21.91_eV": {"Hf 62": [-0.12, -0.09, -0.16], "O 65": [-0.23, 0.04, 0.02], "O 71": [-0.13, -0.15, -0.15], "O 74": [0.01, -0.2, -0.09], "O 75": [-0.09, -0.24, 0.1], "O 77": [-0.28, 0.17, -0.15], "O 78": [-0.18, -0.07, 0.23], "O 79": [-0.2, -0.16, -0.14], "O 80": [0.04, -0.2, 0.12], "Hf 81": [-0.2, -0.12, -0.07], "Hf 83": [-0.27, -0.25, 0.02], "O 84": [-0.1, -0.12, 0.33], "O 85": [-0.1, 0.06, -0.59], "O 86": [-0.05, -0.25, 0.48], "Hf 87": [-0.13, -0.11, -0.25], "Hf 88": [0.11, -0.08, -0.25], "Hf 89": [-0.05, -0.25, 0.02], "Hf 90": [-0.11, -0.17, 0.32], "Hf 92": [0.1, -0.03, -0.46], "O 93": [0.1, 0.02, 0.53], "O 94": [-0.08, -0.15, -0.17], "O 95": [0.0, 0.28, -0.02], "Hf 98": [1.69, 4.17, 5.62], "O 99": [0.06, -0.04, 0.26], "O 100": [-0.19, -0.01, -0.09], "O 101": [-0.23, -0.22, 0.04], "O 103": [3.83, 3.88, 4.68], "Cl 104": [0.93, 3.72, 6.28], "Cl 105": [-0.39, 0.01, -0.23], "Cl 106": [-0.11, -0.27, 0.07], "Cl 108": [-0.26, -0.79, 2.01], "Cl 109": [-0.3, 0.16, -0.11], "Cl 110": [-0.54, -0.8, 0.27], "Cl 111": [-1.75, 0.5, 0.61]}}, "run_times": ["r²SCAN relaxation in VASP (112 atoms): 642 s on 32 vCPUs (AMD EPYC).", "single point in VASP (r²SCAN), 9 runs (108 to 112 atoms): 160 to 2,895 s each on 32 vCPUs (AMD EPYC, Intel Xeon).", "single points of a free atom or molecule in VASP, in several spin states (r²SCAN), 6 runs (1 to 4 atoms): 116 to 712 s each on 16 vCPUs (AMD EPYC, Intel Xeon).", "a leg of a r²SCAN trajectory in VASP, 22 runs (112 atoms): 542 to 5,142 s each on 32 vCPUs (AMD EPYC, Intel Xeon).", "single points in VASP (r²SCAN, r²SCAN+rVV10, PBEsol, RPBE), 2 runs (111 to 112 atoms): 262 to 936 s each on 32 vCPUs (Intel Xeon).", "single points of a free atom or molecule in VASP, in several spin states (r²SCAN, r²SCAN+rVV10, PBEsol, RPBE) (1 atoms): 642 s on 16 vCPUs (AMD EPYC).", "r²SCAN single point in VASP, with Bader's charges by critic2 (112 atoms): 186 s on 32 vCPUs (AMD EPYC).", "single points in VASP (r²SCAN, HSE06), 2 runs (111 to 112 atoms): 1,004 to 5,151 s each on 32 vCPUs (AMD EPYC, Intel Xeon).", "single points of a free atom or molecule in VASP, in several spin states (r²SCAN, HSE06) (1 atoms): 798 s on 16 vCPUs (Intel Xeon)."]}